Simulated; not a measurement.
{"formula": "Cu3Mg(OH)6Cl2", "space_group": "P-3m1", "property": "magnetic ground state among collinear orders", "method": {"name": "r²SCAN+rVV10", "program": "dft", "known_error": "On insulators without a U in our tests, it told rightly whether a magnet has a net moment or is an antiferromagnet in 124 of 135, missed measured ordered moments by 0.4 μB on average, and gave an order to 9 of 22 that really have none. Its competing phases and elements may have used one too. Put on one zero, their energies agreed within 0.13 meV per atom in nine of ten, but about one magnetic run in fifty ended in another state."}, "notes": ["The moments are spins alone, and a site's is that within a sphere whose radius is about 0.4 of its atom's shortest bond.", "Without a U, the gap in r²SCAN+rVV10 of a compound with moments on an open d shell can be several times too narrow."], "caution": "Some of these results are doubtful; see the notes after them.", "structure": {"cell": {"a": 6.196, "c": 5.717}, "sites": [["Cu", "3e", 0.5, 0, 0], ["Mg", "1a", 0, 0, 0], ["O", "6i", 0.1753, 0.8247, 0.1586], ["H", "6i", 0.2, 0.8, 0.3226], ["Cl", "2d", "1/3", "2/3", 0.628]], "relaxed_in": "r²SCAN+rVV10", "starting_structure": "a measured one from the Crystallography Open Database"}, "values": {"magnetic_order": "ferromagnetic", "kind_of_order_is_decided_in_this_method": false, "net_moment_μB_per_formula_unit": 3.0, "magnetisation_T": 0.18, "site_moments_μB": {"Cu": 0.7, "O": 0.07}, "list_of_orders": [{"order": "parallel spins", "energy_meV_per_magnetic_atom": 0}, {"order": "spins opposed in none of the Cu–Cu pairs at 3.10 Å, none at 5.37 Å and all at 5.72 Å", "energy_meV_per_magnetic_atom": 0.1}, {"order": "spins opposed in 1/3 of the Cu–Cu pairs at 3.10 Å, 2/3 at 5.37 Å and none at 5.72 Å", "energy_meV_per_magnetic_atom": 1.8}, {"order": "spins opposed in 2/3 of the Cu–Cu pairs at 3.10 Å, 1/3 at 5.37 Å and all at 5.72 Å", "energy_meV_per_magnetic_atom": 4.6}]}, "measured": ["The measured magnetic order is ferromagnetic, at low temperature (quoted by Malcherek et al., Acta Crystallographica Section B, 2018).", "A real order can be non-collinear, or repeat over a longer distance than any of the few arrangements that are calculated."], "ground_state": {"method": "r²SCAN+rVV10", "program": "dft", "energy_above_hull_meV_per_atom": 0}, "notes_on_the_results": {"notes": ["By their coarse meshes of k-points, the list's energies can be several meV off.", "The magnetic order is undecided, since the lowest states are too close to rank with confidence. One of them has opposed spins and no net moment, and the values are for another.", "This is the lowest state found from eight collinear starts. The list's distances and energies, per Cu, are from rougher runs with fewer k-points, on the structure relaxed from parallel spins. With the full k-points, and relaxed only where that promised a gain, the best other state lies 0.1 meV per Cu higher. In the rougher runs, an opposed order at +1.8 meV per Cu has a gap in r²SCAN+rVV10 that is 0.24 eV wider than parallel spins'. The list leaves out further states, from +4.7 up."]}}